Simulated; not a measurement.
{"formula": "GdScO3", "space_group": "R-3c", "property": "magnetic ground state among collinear orders", "method": {"name": "r²SCAN", "program": "dft", "known_error": "On compounds whose moments are Gd's in our tests, it told rightly whether a magnet has a net moment or is an antiferromagnet in 74 of 88, and gave a net moment to 14 of the 68 antiferromagnets. Its competing phases and elements may have used any of our builds. Put on one zero, their energies agreed within 0.13 meV per atom in nine of ten, but about one magnetic run in fifty ended in another state."}, "notes": ["The moments are spins alone, and a site's is that within a sphere whose radius is about 0.4 of its atom's shortest bond.", "The gap in r²SCAN is typically 20 to 30% too narrow, by our tests."], "caution": "Some of these results are doubtful; see the notes after them.", "structure": {"cell": {"a": 5.67, "c": 13.604}, "sites": [["Gd", "6a", 0, 0, 0.25], ["Sc", "6b", 0, 0, 0], ["O", "18e", 0.3932, 0, 0.25]], "relaxed_in": "r²SCAN", "starting_structure": "a calculated one from the Open Quantum Materials Database"}, "values": {"magnetic_order": "antiferromagnetic", "kind_of_order_is_decided_in_this_method": true, "net_moment_μB_per_formula_unit": 0.0, "site_moments_μB": {"Gd": [6.84, -6.84]}, "list_of_orders": [{"order": "the ground state's order (spins opposed in all of the Gd–Gd pairs at 3.98 Å and none at 5.59 Å)", "energy_meV_per_magnetic_atom": -1.5}, {"order": "spins opposed in 2/3 of the Gd–Gd pairs at 3.98 Å and 2/3 at 5.59 Å", "energy_meV_per_magnetic_atom": -0.8}, {"order": "spins opposed in half of the Gd–Gd pairs at 3.98 Å and all at 5.59 Å", "energy_meV_per_magnetic_atom": -0.7}, {"order": "spins opposed in half of the Gd–Gd pairs at 3.98 Å and 1/3 at 5.59 Å", "energy_meV_per_magnetic_atom": -0.5}, {"order": "parallel spins", "energy_meV_per_magnetic_atom": 0}]}, "ground_state": {"method": "r²SCAN", "program": "dft", "energy_above_hull_meV_per_atom": 76}, "notes_on_the_results": {"notes": ["By their coarse meshes of k-points, the list's energies can be several meV off.", "The crystal lies 76 meV per atom above another structure of this formula, a measured one (COD 1539552) in space group Pnma.", "Spins are opposed in all of the Gd–Gd pairs at 3.98 Å and in none at 5.59 Å. The spins form alternating (101) layers, 2.3 Å apart. The pairs that O bridges at over 140° are Gd–O–Gd at 5.59 Å (156°), all parallel.", "This is the lowest state found from six collinear starts. The list's distances and energies, per Gd, are from rougher runs with fewer k-points, on the structure relaxed from parallel spins. With the full k-points, and relaxed only where that promised a gain, this state lies 1.5 meV per Gd below parallel spins. Relaxing this order promised next to no gain, so its structure is the one to which the parallel start relaxed. The list leaves out further states, from −0.3 up."]}}